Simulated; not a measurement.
{"formula": "CaSn2O5", "space_group": "P-1", "property": "electronic permittivity and Born charges", "method": {"name": "HSE06 perturbation theory, with the ions held, on the structure from r²SCAN", "program": "dft", "known_error": "In our tests of HSE06 on 19 crystals without moments, the electronic permittivity was typically 2% from the measured one, and at worst 35% too low."}, "notes": ["The indices and the reflectance, at normal incidence, hold well below the gap and above the vibrations, and the polarisability is by Clausius and Mossotti's relation. A single permittivity is a mean over directions, and the single index and the reflectance follow from the mean electronic permittivity. The principal indices are listed lowest first, and the birefringence is their spread.", "Tensors have x along a and y in the plane of a and b, and a Born tensor is that of the atom at its site's listed position, with a row for each direction of the field. An element's sites are numbered in the structure's order.", "The structure's stability wasn't tested in HSE06.", "The values leave out spin–orbit coupling.", "The remaining notes are on the crystal's structure and ground state.", "The gap of an oxide of Zn, Cd, In or tetravalent Sn in r²SCAN is often half the real one."], "caution": "Some of these results are doubtful; see the notes after them.", "structure": {"cell": {"a": 5.417, "b": 6.108, "c": 7.461, "alpha": 108.29, "beta": 92.13, "gamma": 114.24}, "sites": [["Ca", "2i", 0.3464, 0.7024, 0.2499], ["Sn", "1a", 0, 0, 0], ["Sn", "1b", 0, 0, 0.5], ["Sn", "2i", 0.3706, 0.7363, 0.7628], ["O", "2i", 0.0256, 0.669, 0.871], ["O", "2i", 0.2032, 0.0309, 0.2626], ["O", "2i", 0.263, 0.8581, 0.5656], ["O", "2i", 0.3036, 0.371, 0.6477], ["O", "2i", 0.407, 0.1786, 0.9767]], "relaxed_in": "r²SCAN", "starting_structure": "a guess, made by putting other elements into another crystal's structure, and relaxing or resizing it with learned potentials"}, "values": {"electronic_permittivity": 3.69, "refractive_index": 1.92, "principal_refractive_indices": [1.897, 1.915, 1.95], "birefringence": 0.054, "reflectance_below_the_gap": 0.099, "electronic_polarisability_Å3_per_formula_unit": 11.8, "electronic_permittivity_tensor": [[3.79, -0.01, 0.05], [-0.01, 3.65, 0.02], [0.05, 0.02, 3.62]], "born_charges_e": [{"site": "Ca", "mean": 2.43, "tensor": [[2.42, 0.09, 0.02], [0.08, 2.54, 0.01], [-0.08, -0.03, 2.34]]}, {"site": "Sn1", "mean": 3.94, "tensor": [[4.64, -0.29, 0.19], [-0.19, 3.11, -0.04], [0.49, 0.3, 4.08]]}, {"site": "Sn2", "mean": 4.5, "tensor": [[4.43, -0.11, -0.39], [0.25, 4.67, 0.03], [0.42, -0.16, 4.42]]}, {"site": "Sn3", "mean": 4.0, "tensor": [[4.15, 0.1, 0.21], [-0.11, 3.97, 0.2], [-0.24, 0.16, 3.87]]}, {"site": "O1", "mean": -2.02, "tensor": [[-2.3, -0.09, 0.23], [-0.11, -2.04, -0.32], [0.27, -0.35, -1.71]]}, {"site": "O2", "mean": -2.23, "tensor": [[-2.42, -0.31, 0.08], [-0.25, -1.83, 0.45], [0.05, 0.55, -2.44]]}, {"site": "O3", "mean": -2.14, "tensor": [[-2.24, 0.52, -0.31], [0.48, -1.96, 0.32], [-0.41, 0.42, -2.23]]}, {"site": "O4", "mean": -2.15, "tensor": [[-1.86, 0.11, -0.1], [0.13, -2.83, -0.68], [-0.13, -0.76, -1.77]]}, {"site": "O5", "mean": -2.11, "tensor": [[-2.29, -0.22, -0.04], [-0.25, -1.74, 0.02], [0.08, -0.05, -2.29]]}]}, "ground_state": {"method": "r²SCAN", "program": "dft", "energy_above_hull_meV_per_atom": 68, "magnetic_order": "none"}, "notes_on_the_results": {"notes": ["Those differ slightly, which adds to the error of any difference between the runs, and can by itself fail a check.", "The field's k-mesh was a little too coarse. So HSE06's response is corrected by two thirds of the change that r²SCAN shows from that mesh to a converged one, since HSE06's electronic permittivity changed by about that share in our tests. Uncorrected, the mean electronic permittivity is 3.67.", "The remaining notes are on the crystal's structure and ground state.", "Learned potentials relaxed some other structures of this formula and put them higher, and DFT didn't calculate them, so one may still be lower."]}, "run_times": {"this_property": ["HSE06 single point (16 atoms, 24 k-points): 13 s on 16 vCPUs (AMD EPYC).", "HSE06 DFPT permittivity and Born charges with their ground state (16 atoms, 24 k-points): 7.9 min on 16 vCPUs (AMD EPYC).", "r²SCAN DFPT permittivity and Born charges with their ground state (16 atoms, 24 k-points): 52 s on 16 vCPUs (AMD EPYC).", "r²SCAN DFPT permittivity and Born charges with their ground state (16 atoms, 80 k-points, further k-points of its own for the field's response): 32 s on 16 vCPUs (AMD EPYC).", "Together these used 2.5 vCPU-hours."]}}